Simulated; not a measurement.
{"formula": "RbSr3Cu4Cl12", "space_group": "R32", "property": "magnetic ground state among collinear orders", "method": {"name": "r²SCAN+U+rVV10 (U = 3 eV on Cu)", "program": "dft", "known_error": "It can choose the wrong order, or give one to a crystal that really has none, and on three antiferromagnets of divalent Cu in our tests, r²SCAN with a U made the strongest coupling 1.3 to 1.9 times the measured one. Its competing phases and elements may have used any of our builds. Put on one zero, their energies agreed within 0.13 meV per atom in nine of ten, but about one magnetic run in fifty ended in another state."}, "notes": ["The moments are spins alone, and a site's is that within a sphere whose radius is about 0.4 of its atom's shortest bond.", "A label such as Cu1 counts that element's sites, in the structure's order."], "caution": "Some of these results are doubtful; see the notes after them.", "structure": {"cell": {"a": 14.366, "c": 10.372}, "sites": [["Rb", "3a", 0, 0, 0], ["Sr", "9d", 0.5516, 0, 0], ["Cu", "3b", 0, 0, 0.5], ["Cu", "9e", 0.4355, 0, 0.5], ["Cl", "9e", 0.594, 0, 0.5], ["Cl", "9e", 0.846, 0, 0.5], ["Cl", "18f", 0.0326, 0.2015, 0.1819]], "relaxed_in": "r²SCAN+U+rVV10 (U = 3 eV on Cu)", "starting_structure": "a calculated one from the Alexandria database"}, "values": {"magnetic_order": "ferromagnetic", "kind_of_order_is_decided_in_this_method": false, "net_moment_μB_per_formula_unit": 1.0, "magnetisation_T": 0.019, "site_moments_μB": {"Cu1": 0.04, "Cu2": 0.22}, "spin_polarisation_at_fermi_level_percent": -100, "whole_band_gap_of_the_insulating_spin_eV": 3.97, "list_of_orders": [{"order": "parallel spins", "energy_meV_per_magnetic_atom": 0}, {"order": "spins opposed in none of the Cu2–Cu2 pairs at 4.29 Å and 2/3 at 6.71 Å", "energy_meV_per_magnetic_atom": 2.2}, {"order": "spins opposed in 2/3 of the Cu2–Cu2 pairs at 4.29 Å and 2/3 at 6.71 Å", "energy_meV_per_magnetic_atom": 3.7}, {"order": "spins opposed in all of the Cu2–Cu2 pairs at 4.29 Å and 1/3 at 6.71 Å", "energy_meV_per_magnetic_atom": 5.2}]}, "ground_state": {"method": "r²SCAN+U+rVV10", "program": "dft", "energy_above_hull_meV_per_atom": 129}, "notes_on_the_results": {"notes": ["By their coarse meshes of k-points, the list's energies can be several meV off.", "The polarisation is averaged over about 0.1 eV, and is negative since it favours the minority spin.", "The magnetic order is undecided, since the lowest states are too close to rank with confidence. One of them has opposed spins and no net moment, and the values are for another.", "This is the lowest state found from 12 collinear starts. The list's distances and energies, per magnetic atom, are from rougher runs with fewer k-points, on the structure relaxed from parallel spins. With the full k-points, and relaxed only where that promised a gain, the best other state lies 2.1 meV per magnetic atom higher. The list leaves out further states, from +6.6 up. The atoms that count as magnetic here are 3/4 of the Cu.", "The electrons with a U may settle in several states, and this is the lowest that a search found in this cell.", "The ground state's Fermi level lies less than 0.1 eV below a gap of about 3.6 eV, with 1 hole between them for every 20 atoms. A functional without exact exchange, or a high symmetry, can spread out a carrier that the real crystal traps. It is a half-metal, with its gap in the majority spin.", "The crystal comes out as a metal with its U, which suits insulators: a U favours moments, and an order of charges or orbitals that would open a gap can be missed."]}}